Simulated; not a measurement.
{"formula": "Zr3GeO8", "space_group": "I-42m", "property": "point defect", "of": {"defect": "interstitial H"}, "method": {"name": "DD-RSH-CAM supercell at one k-point, with the atoms relaxed from where r²SCAN left them after a search in PBEsol, and corrected for its size, with r²SCAN's changes of energy in a larger supercell of 144 atoms", "program": "VASP 6.6.1, with our DFT code for the band gap and the permittivities, and pydefect 0.10.1 for the correction", "known_error": "Hydrogen's levels were 0.13 eV from measured ones on average in eight semiconductors, though in wide gaps it came out deep where a shallow state is also seen; those tests had no larger supercell and no relaxation in the hybrid."}, "notes": ["Charges from +1 to −1 were calculated, in a supercell of 60 atoms whose images lie 9.5 Å apart. There, at one mean-value k-point, away from Γ, VASP relaxed 17 defect structures with PBEsol, and then, with r²SCAN, the best at each charge that the defect held. A relaxation stops, often at its first step in the second functional, once it is predicted to gain under 4 meV more in the first or 8 meV in the second, and that gain is counted. One that runs out of steps may have up to 50 meV left. The size correction (after Kumagai and Oba) uses a static permittivity of 16 to 27 by axis.", "Only its likeliest places were calculated, so a lower one may have been missed. Only the nearest neighbours are listed, so longer bonds may be left out.", "The remaining notes are on the crystal's structure and ground state.", "The gap in r²SCAN is typically 20 to 30% too narrow, by our tests."], "values": {"host_band_gap_eV": 6.74, "stable_charges": [1, -1], "transition_levels": [{"charges": "+1/-1", "above_valence_band_eV": 5.02, "below_conduction_band_eV": 1.72}]}, "structure": {"cell": {"a": 5.015, "c": 10.493}, "sites": [["Zr", "2a", 0, 0, 0], ["Zr", "4d", 0, 0.5, 0.25], ["Ge", "2b", 0, 0, 0.5], ["O", "8i", 0.1961, 0.1961, 0.1598], ["O", "8i", 0.2132, 0.2132, 0.4113]], "relaxed_in": "r²SCAN", "starting_structure": "a measured one from the Crystallography Open Database"}, "ground_state": {"method": "r²SCAN", "program": "our DFT code", "energy_above_hull_meV_per_atom": 2, "magnetic_order": "none"}, "notes_on_the_results": {"notes": ["VASP then relaxed the perfect cell and four of the defect's structures in DD-RSH-CAM, on the same lattice. The perfect cell's atoms moved by up to 0.02 Å, which gained 0.11 eV, and the defect's structures were given the same moves beforehand. The valence-band top is the perfect cell's highest level, moved by r²SCAN's step from its k-point to the true top, and the gap of 6.7 eV is DD-RSH-CAM's by our DFT code. DD-RSH-CAM's share of exact exchange falls from 100% at short range to 21% at long range, which is the inverse of the crystal's electronic permittivity, and is half way between at 0.3 Å. Where a band edge is made of d levels whose shell isn't full, DD-RSH-CAM's gap can be far too wide: by 1 to 3 eV in the monoxides from MnO to NiO (Liu et al., 2020, J. Phys.: Condens. Matter 32, 015502). In our tests it is 0.7 eV too wide in TiO₂, whose shell is empty, and in LiCoO₂, whose cobalt has no moment, it is 6.5 eV where HSE06 gives 4.2.", "With r²SCAN, VASP also relaxed the states that are stable or nearly so in a larger supercell, of 144 atoms whose images lie 11.9 Å apart, and corrected them likewise. That changed their energies by −0.02 eV at +1, −0.01 eV at 0 and +0.02 eV at −1. DD-RSH-CAM wasn't run in that cell, and its energies at those charges are given the same changes.", "As the Fermi level rises through the gap, the defect's charge goes from +1 to −1. (+1/−1) lies 5.02 eV above the valence-band top and 1.72 eV below the conduction-band bottom. It takes more than one electron at once (negative U), and there the charge 0 lies 1.04 eV higher.", "Counting from the valence-band top, the study from r²SCAN's energies, in HSE06's gap of 5.7 eV, has (+1/−1) at 4.19 eV. That puts (+1/−1) 1.53 eV below HSE06's conduction-band bottom.", "At a charge of +1, it has 1 O at 0.98 Å. At a charge of −1, it has 2 Zr at 2.00 to 2.11 Å and 4 O at 2.08 to 2.27 Å.", "The defect's own relaxation in DD-RSH-CAM gained 0.02 eV at +1, 0.02 eV at 0 and 0.03 eV at −1.", "From H₂ gas at 1000 K and 1 bar, whatever else that would form, H⁺ costs −2.72 eV with the Fermi level at the valence-band top."]}, "run_times": {"this_property": ["Our DFT code, r²SCAN DFPT permittivity and Born charges with their ground state (12 atoms, 75 k-points, 75-point k-mesh for the density and further k-points of its own for the field's response): 22 s on 4 vCPUs (Intel Xeon Platinum 8259CL).", "Our DFT code, RPA@r²SCAN dielectric matrix at one q-point with its ground state (12 atoms, 9 k-points, 1,184 empty bands, 150 eV screening cutoff): 29 s on 16 vCPUs (Intel Xeon).", "Our DFT code, DD-RSH-CAM single point (12 atoms, 75 k-points): 29 s on 16 vCPUs (Intel Xeon).", "Our DFT code, DD-RSH-CAM's screened stand-in single point with band energies (12 atoms, 75 k-points, bands at 6 k-points): 72 s on 16 vCPUs (AMD EPYC).", "Our DFT code, r²SCAN single point (12 atoms, 75 k-points): 4 s on 4 vCPUs (AMD EPYC 9R45).", "Our DFT code, HSE06 single point with band energies (12 atoms, 75 k-points, bands at 6 k-points): 53 s on 16 vCPUs (AMD EPYC).", "Our DFT code, r²SCAN single point with band energies (12 atoms, 147 k-points, bands at 4 k-points): 10 s on 4 vCPUs (Intel Xeon 6975P-C).", "Our DFT code, r²SCAN DFPT Γ-point phonons, permittivity and Born charges with their ground state (12 atoms, 75 k-points, 75-point k-mesh for the density and further k-points of its own for the field's response): 77 s on 4 vCPUs (Intel Xeon Platinum 8488C).", "pydefect, finite-size charge corrections, 29 runs: 2 to 3 s each on 4 vCPUs, summing to 59 s.", "Its runs, timed or not, include those on the perfect crystal, and the semilocal search for the defect's structures."]}}